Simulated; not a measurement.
{"formula": "SrPdAu11", "space_group": "C2/m", "property": "optical response and colour of a metal", "method": {"name": "r²SCAN", "program": "dft", "known_error": "In our tests on 21 metals, its reflectance near 633 nm missed the measured one by 4 percentage points in the median, but by 19 to 28 in copper, TiN and AuAl₂, and in an earlier test by 38 in VN."}, "notes": ["The spectrum is that of independent particles, without local fields or spin–orbit coupling. The free electrons' damping isn't calculated, but taken as 0.1 eV. The transitions between bands are smeared by 0.1 eV, and their lifetimes, which would smooth peaks and dips, are left out.", "A reflectance is a flat surface's at normal incidence, and the colour is that of its mirror reflection in daylight. They and ε are means over polarisations. The film is free-standing and has that mean ε, and the sunlight is AM1.5G. The sphere is far smaller than the wavelength, and a value for a range is a mean over photon energy.", "r²SCAN puts the filled d bands of Au too high, so any transitions from them begin too low, in a true metal by some tenths of an eV.", "The lowest plasmon is taken as the first energy at which ε₁ rises through zero with an ε₂ under 2, or under 5 if that zero is sharp."], "values": {"unscreened_plasma_energy_of_free_electrons_eV": 5.12, "least_unscreened_plasma_energy_over_polarisations_eV": 4.08, "polarisation_of_plasmon_and_onset": "in the direction in which the crystal conducts best", "lowest_plasmon_eV": null, "interband_onset_eV": null, "reflectance_percent": {"450 nm": 48, "550 nm": 56, "633 nm": 63, "650 nm": 64}, "permittivity_at_633_nm": {"ε1": -7.9, "ε2": 13}, "interband_ε2": {"0.5 eV": 62, "0.75 eV": 50, "1 eV": 42, "1.25 eV": 27, "1.5 eV": 17, "2 eV": 12, "3 eV": 10, "5 eV": 5.2}, "plasmonic_quality_−ε1/ε2_at_633_nm": 0.63, "colour_CIELAB": {"L*": 80, "a*": 3, "b*": 8, "C*": 9}, "sunlight_absorbed_by_an_opaque_piece_percent": 34, "daylight_through_a_10_nm_film_percent": 35, "width_of_hyperbolic_range_eV": 0.0, "absorption_of_a_small_sphere_in_water_um2_per_um3": {"400 to 700 nm": 24, "700 to 1350 nm": 4.5}, "mean_interband_ε2_from_800_to_2500_nm": 38}, "structure": {"cell": {"a": 5.682, "b": 13.343, "c": 7.106, "beta": 112.26}, "sites": [["Sr", "2a", 0, 0, 0], ["Pd", "2c", 0, 0, 0.5], ["Au", "2d", 0, 0.5, 0.5], ["Au", "4e", 0.25, 0.25, 0], ["Au", "8j", 0.1103, 0.392, 0.2183], ["Au", "8j", 0.1571, 0.1722, 0.3523]], "relaxed_in": "r²SCAN", "starting_structure": "a calculated one from the Alexandria database"}, "ground_state": {"method": "r²SCAN", "program": "dft", "energy_above_hull_meV_per_atom": 12, "magnetic_order": "none"}, "notes_on_the_results": {"notes": ["The free electrons' plasma energy is 5.12 eV (5.6 nearly perpendicular to the ab plane, 5.5 along b and 4.1 at 8° from a). The plasmon is given for light polarised in the direction in which the crystal conducts best. That polarisation's ε₁ first rises through zero at 6.29 eV, but with an ε₂ of 3.4 that is too damped to count as a plasmon. With such a loss a zero counts only if its width is under a fifth of its energy, and this one's width is more than that energy. That polarisation has no plasmon up to 24 eV.", "For light polarised in the direction in which the crystal conducts best, the ε₂ of the transitions between bands is already over 1 at 0.3 eV, the lowest energy that is looked at, so no onset is given.", "At 633 nm, depending on the polarisation, the reflectance runs from 58 to 66%, a contrast of 7 points by the unrounded values.", "The absorption of a small sphere of it in water has no strong, clear peak between 0.5 and 5 eV, but rises to 87 μm² per μm³ by 5 eV. The sphere's plasmon needs ε₁ near −3.5 and a small ε₂.", "From 6.28 eV to 6.65 eV, ε₁ is negative for one polarisation and positive for another. But to count as hyperbolic it has to be larger in size than ε₂ in both, and no such range is 0.05 eV wide. Within that stretch it comes nearest at 6.52 eV, where ε is −0.18 + 3.0i along a and 0.19 + 3.3i perpendicular to the ab plane."]}, "run_times": {"this_property": ["r²SCAN single point with independent-particle optics (13 atoms, 240 k-points, 203 bands, k·p interpolation between the k-points): 68 s on 16 vCPUs (AMD EPYC)."]}}